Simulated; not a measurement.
{"formula": "InSnF3", "space_group": "Cmc2_1", "property": "effective masses", "method": {"name": "r²SCAN+rVV10 without spin–orbit coupling or phonons, as the bare bands' conductivity masses, averaged over each edge's carriers at 300 K", "program": "The DFT code and BoltzTraP2 26.3.1", "known_error": "In our tests against HSE06 with spin–orbit coupling, r²SCAN's mean masses were 8% off for the electrons of 12 semiconductors and 13% off for the holes of nine, which were mostly too light."}, "notes": ["The layers lie in the ac plane.", "A carrier's mass is the harmonic mean over directions.", "The distance to the next band is the least at one k-point, among the states within 0.1 eV of the edge.", "Coordinates of k are in the reciprocal axes of the conventional cell.", "The remaining notes are on the crystal's structure and ground state.", "The gap of a halide in r²SCAN+rVV10 is typically 25 to 35% too narrow, by our tests."], "caution": "Some of these results are doubtful; see the notes after them.", "structure": {"cell": {"a": 3.629, "b": 15.592, "c": 6.467}, "sites": [["In", "4a", 0, 0.1536, 0], ["Sn", "4a", 0, 0.413, 0.0034], ["F", "4a", 0, -0.0005, 0.5759], ["F", "4a", 0, 0.1676, 0.6311], ["F", "4a", 0, 0.4224, 0.3292]], "relaxed_in": "r²SCAN+rVV10", "starting_structure": "a calculated one from the Alexandria database"}, "values": {"electron_mass_mₑ": 0.6, "electron_masses_by_direction_mₑ": {"along c": 0.55, "along a": 0.6, "along b": 0.65}, "electron_mass_within_layers_mₑ": 0.57, "electron_density_of_states_mass_mₑ": 1.1, "effective_density_of_conduction_states_at_300_K_per_cm3": 2.8e+19, "conduction_bottom_at": "near k = (0, 0, 0.4)", "distance_to_the_next_conduction_band_eV": 0.0, "hole_mass_mₑ": 1.7, "hole_masses_by_direction_mₑ": {"along a": 0.89, "along c": 1.6, "along b": 15}, "hole_mass_within_layers_mₑ": 1.1, "hole_density_of_states_mass_mₑ": 5.6, "effective_density_of_valence_states_at_300_K_per_cm3": 3.3e+20, "valence_top_at": "near k = (0.32, 1, 0)", "distance_to_the_next_valence_band_eV": 0.0}, "ground_state": {"method": "r²SCAN+rVV10", "program": "dft", "energy_above_hull_meV_per_atom": 116, "magnetic_order": "none"}, "notes_on_the_results": {"notes": ["HSE06 puts the conduction bottom near k = (0.5, 0, 0.5), so the electrons' masses may differ from these.", "HSE06 puts the valence top near k = (0.5, 0, 0.5), so the holes' masses may differ from these.", "The remaining notes are on the crystal's structure and ground state.", "The crystal's relaxation moved far from the starting structure."]}, "run_times": {"this_property": ["r²SCAN+rVV10 single point with band energies, 2 runs (10 atoms, 60 k-points): 8 s (bands at 1 k-point) and 23 s (bands at 71 k-points) on 4 vCPUs (Intel Xeon).", "r²SCAN+rVV10 single point with band energies, 5 runs (10 atoms, 60 k-points): from 7 s (bands at 255 k-points) to 12 s (bands at 320 k-points) on 16 vCPUs, summing to 55 s.", "BoltzTraP2, band interpolation and Boltzmann transport (10 atoms, 4 bands, 821 irreducible k-points): 31 s on 4 vCPUs (Intel Xeon).", "Together these used 19 vCPU-minutes."]}}